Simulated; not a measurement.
{"material": "Si₀.₅₃₁₂₅Ge₀.₄₆₈₇₅/Ge on Si₀.₂₅Ge₀.₇₅(110)", "family": "junctions of silicon, germanium and tin", "design": {"substrate": "Si0.25Ge0.75", "face": "110", "first": "Si0.53125Ge0.46875", "second": "Ge"}, "junction": "Si₀.₅₃₁₂₅Ge₀.₄₆₈₇₅/Ge on Si₀.₂₅Ge₀.₇₅(110)", "substrate": "Si0.25Ge0.75", "face": "110", "method": "VASP. Each layer is strained to the substrate's lattice and relaxed in r²SCAN+rVV10. Its band edges are HSE06's, plus the shift that spin–orbit coupling gives the valence edge in r²SCAN. A superlattice of the two, relaxed in r²SCAN, lines them up. An alloy's conduction edge is the centre of its lowest unfolded valley. Its valence edge comes from the centre of its cell's three top levels, split again by the standard three-band formula, with its parents' calculated splitting under this strain and the cell's own strength of spin–orbit coupling.", "check_against_measurements": {"summary": "Against 19 measured junctions on (001), the barrier for holes missed by 0.10 eV on average, which passed narrowly. Most were measured by only one laboratory each, 17 have pure silicon as one side, and only three differ in tin, by up to 10%. The four barriers for electrons all join silicon to alloys with at most 35% germanium, so those in germanium-rich or tin alloys are unchecked, as are junctions of germanium with its tin alloys, the (110) face and the gaps.", "properties": {"barrier for holes": {"bar": "met", "least_change_taken_as_resolved": "0.2 eV"}, "barrier for electrons": {"bar": "missed, with only four measured junctions against the six needed, though those were 0.05 eV off on average", "least_change_taken_as_resolved": "0.2 eV"}}}, "limits": "The atoms are at rest and the interfaces abrupt. Each layer is taken as coherent and uniform, whether or not it could be grown so. This method's gaps are mostly too small, by up to about 0.3 eV in cubic III–V compounds, 0.5 in cubic II–VI ones and 0.9 in ZnO, so it can close a narrow gap that is really open. Against the centre of the top levels in cells of 256 atoms, in r²SCAN without spin–orbit coupling, an alloy's valence edge was mostly within 0.04 eV, but up to 0.12 too low in alloys of very unlike anions, whose highest, partly localised level lay up to 0.18 above it. The small cell also mixes the valleys, so the conduction edge can lie 0.3 eV above the cell's lowest level, and is then uncertain by about 0.1.", "definition": "A barrier is the step in energy that a carrier meets in passing from the first layer into the second, as the mean of the superlattice's two interfaces. For electrons it is the second layer's conduction edge less the first's, and for holes the first layer's valence edge less the second's.", "barriers_eV": {"HSE06": {"electrons": 0.137, "holes": -0.38}, "HSE06 with spin–orbit coupling": {"electrons": 0.137, "holes": -0.446}}, "alignment_as_calculated": "of type II, with electrons in the first layer and holes in the second, whose edges lie 0.51 eV apart, though its smaller barrier is near enough to zero for the method's error to change the type", "first_layer": {"material": "Si0.53125Ge0.46875", "cell": "one special quasirandom structure of 32 atoms", "unstrained_a_by_Vegards_law_A": 5.534, "mean_strain_in_plane_percent": 1.12, "strain_along_growth_axis_percent": -0.72, "mean_tensile_stress_in_plane_GPa": 2.5, "mean_bond_lengths_A": {"Ge–Ge": 2.451, "Si–Ge": 2.411, "Si–Si": 2.372}, "band_gap_eV": {"HSE06": 0.982, "HSE06 with spin–orbit coupling": 0.955}, "HSE06_valleys_above_conduction_edge_eV": {"Δ": [0.0, 0.0, 0.03], "X": [0.13, 0.14, 0.07], "L": [0.25, 0.29, 0.49, 0.48], "Γ": [1.32]}, "splitting_of_top_two_valence_bands_from_its_parents_under_this_strain_eV": 0.109, "small_cells_own_highest_level_above_the_valence_edge_eV": 0.014, "structure_before_relaxing": {"cell_A": [[7.914, 0.0, 0.0], [0.0, 11.192, 0.0], [0.0, 0.0, 7.774]], "symbols": ["Ge", "Si", "Si", "Ge", "Si", "Ge", "Si", "Si", "Ge", "Si", "Ge", "Si", "Si", "Ge", "Ge", "Ge", "Ge", "Si", "Si", "Si", "Si", "Ge", "Si", "Ge", "Si", "Si", "Ge", "Ge", "Si", "Ge", "Ge", "Si"], "positions_A": [[0.0, 0.0, 0.972], [0.0, 1.399, 2.915], [1.978, 2.798, 2.915], [1.978, 4.197, 0.972], [0.0, 0.0, 4.859], [0.0, 1.399, 6.802], [1.978, 2.798, 6.802], [1.978, 4.197, 4.859], [0.0, 5.596, 0.972], [0.0, 6.995, 2.915], [1.978, 8.394, 2.915], [1.978, 9.793, 0.972], [0.0, 5.596, 4.859], [0.0, 6.995, 6.802], [1.978, 8.394, 6.802], [1.978, 9.793, 4.859], [3.957, 0.0, 0.972], [3.957, 1.399, 2.915], [5.935, 2.798, 2.915], [5.935, 4.197, 0.972], [3.957, 0.0, 4.859], [3.957, 1.399, 6.802], [5.935, 2.798, 6.802], [5.935, 4.197, 4.859], [3.957, 5.596, 0.972], [3.957, 6.995, 2.915], [5.935, 8.394, 2.915], [5.935, 9.793, 0.972], [3.957, 5.596, 4.859], [3.957, 6.995, 6.802], [5.935, 8.394, 6.802], [5.935, 9.793, 4.859]]}, "structure_after_relaxing": {"cell_A": [[7.914, 0.0, 0.0], [0.0, 11.192, 0.0], [0.0, 0.0, 7.77]], "symbols": ["Ge", "Si", "Si", "Ge", "Si", "Ge", "Si", "Si", "Ge", "Si", "Ge", "Si", "Si", "Ge", "Ge", "Ge", "Ge", "Si", "Si", "Si", "Si", "Ge", "Si", "Ge", "Si", "Si", "Ge", "Ge", "Si", "Ge", "Ge", "Si"], "positions_A": [[0.031, 0.015, 1.001], [-0.001, 1.435, 2.939], [1.982, 2.77, 2.955], [2.005, 4.17, 0.987], [-0.029, 0.019, 4.826], [-0.001, 1.44, 6.771], [1.982, 2.825, 6.759], [1.979, 4.203, 4.84], [-0.03, 5.566, 1.003], [0.001, 6.974, 2.944], [1.983, 8.352, 2.896], [1.979, 9.796, 0.988], [0.029, 5.57, 4.827], [0.001, 6.977, 6.77], [1.984, 8.412, 6.815], [1.982, 9.851, 4.837], [3.926, 0.015, 1.001], [3.957, 1.43, 2.943], [5.931, 2.771, 2.899], [5.909, 4.17, 0.988], [3.986, 0.017, 4.825], [3.957, 1.434, 6.767], [5.931, 2.825, 6.816], [5.935, 4.206, 4.842], [3.986, 5.567, 1.002], [3.957, 6.952, 2.919], [5.932, 8.351, 2.957], [5.935, 9.797, 0.988], [3.929, 5.568, 4.827], [3.957, 6.953, 6.795], [5.931, 8.411, 6.756], [5.932, 9.847, 4.837]]}}, "second_layer": {"material": "Ge", "cell": "four atoms", "unstrained_a_by_Vegards_law_A": 5.65, "mean_strain_in_plane_percent": -0.96, "strain_along_growth_axis_percent": 0.44, "mean_tensile_stress_in_plane_GPa": -1.8, "mean_bond_lengths_A": {"Ge–Ge": 2.435}, "band_gap_eV": {"HSE06": 0.739, "HSE06 with spin–orbit coupling": 0.646}, "HSE06_valleys_above_conduction_edge_eV": {"L": [0.16, 0.16, -0.0, -0.0], "Δ": [0.27, 0.27, 0.18], "Γ": [0.26], "X": [0.47, 0.47, 0.29]}, "r2SCAN_splitting_of_top_two_valence_bands_eV": 0.071, "structure_before_relaxing": {"cell_A": [[3.957, 0.0, 0.0], [0.0, 5.596, 0.0], [0.0, 0.0, 4.018]], "symbols": ["Ge", "Ge", "Ge", "Ge"], "positions_A": [[0.0, 0.0, 1.005], [0.0, 1.399, 3.014], [1.978, 2.798, 3.014], [1.978, 4.197, 1.005]]}, "structure_after_relaxing": {"cell_A": [[3.957, 0.0, 0.0], [0.0, 5.596, 0.0], [0.0, 0.0, 4.013]], "symbols": ["Ge", "Ge", "Ge", "Ge"], "positions_A": [[0.0, 0.005, 1.003], [-0.0, 1.394, 3.01], [1.978, 2.803, 3.01], [1.978, 4.192, 1.003]]}}, "superlattice_before_relaxing": {"cell_A": [[7.914, 0.0, 0.0], [0.0, 11.192, 0.0], [0.0, 0.0, 31.591]], "symbols": ["Ge", "Si", "Si", "Ge", "Si", "Ge", "Si", "Si", "Ge", "Si", "Ge", "Si", "Si", "Ge", "Ge", "Ge", "Ge", "Si", "Si", "Si", "Si", "Ge", "Si", "Ge", "Si", "Si", "Ge", "Ge", "Si", "Ge", "Ge", "Si", "Ge", "Si", "Si", "Ge", "Si", "Ge", "Si", "Si", "Ge", "Si", "Ge", "Si", "Si", "Ge", "Ge", "Ge", "Ge", "Si", "Si", "Si", "Si", "Ge", "Si", "Ge", "Si", "Si", "Ge", "Ge", "Si", "Ge", "Ge", "Si", "Ge", "Ge", "Ge", "Ge", "Ge", "Ge", "Ge", "Ge", "Ge", "Ge", "Ge", "Ge", "Ge", "Ge", "Ge", "Ge", "Ge", "Ge", "Ge", "Ge", "Ge", "Ge", "Ge", "Ge", "Ge", "Ge", "Ge", "Ge", "Ge", "Ge", "Ge", "Ge", "Ge", "Ge", "Ge", "Ge", "Ge", "Ge", "Ge", "Ge", "Ge", "Ge", "Ge", "Ge", "Ge", "Ge", "Ge", "Ge", "Ge", "Ge", "Ge", "Ge", "Ge", "Ge", "Ge", "Ge", "Ge", "Ge", "Ge", "Ge", "Ge", "Ge", "Ge", "Ge"], "positions_A": [[0.031, 0.015, 1.001], [7.913, 1.435, 2.939], [1.982, 2.77, 2.955], [2.005, 4.17, 0.987], [7.885, 0.019, 4.826], [7.913, 1.44, 6.771], [1.982, 2.825, 6.759], [1.979, 4.203, 4.84], [7.884, 5.566, 1.003], [0.001, 6.974, 2.944], [1.983, 8.352, 2.896], [1.979, 9.796, 0.988], [0.029, 5.57, 4.827], [0.001, 6.977, 6.77], [1.984, 8.412, 6.815], [1.982, 9.851, 4.837], [3.926, 0.015, 1.001], [3.957, 1.43, 2.943], [5.931, 2.771, 2.899], [5.909, 4.17, 0.988], [3.986, 0.017, 4.825], [3.957, 1.434, 6.767], [5.931, 2.825, 6.816], [5.935, 4.206, 4.842], [3.986, 5.567, 1.002], [3.957, 6.952, 2.919], [5.932, 8.351, 2.957], [5.935, 9.797, 0.988], [3.929, 5.568, 4.827], [3.957, 6.953, 6.795], [5.931, 8.411, 6.756], [5.932, 9.847, 4.837], [0.031, 0.015, 8.77], [7.913, 1.435, 10.708], [1.982, 2.77, 10.724], [2.005, 4.17, 8.757], [7.885, 0.019, 12.595], [7.913, 1.44, 14.541], [1.982, 2.825, 14.529], [1.979, 4.203, 12.61], [7.884, 5.566, 8.773], [0.001, 6.974, 10.713], [1.983, 8.352, 10.666], [1.979, 9.796, 8.758], [0.029, 5.57, 12.597], [0.001, 6.977, 14.539], [1.984, 8.412, 14.585], [1.982, 9.851, 12.607], [3.926, 0.015, 8.771], [3.957, 1.43, 10.713], [5.931, 2.771, 10.669], [5.909, 4.17, 8.758], [3.986, 0.017, 12.595], [3.957, 1.434, 14.536], [5.931, 2.825, 14.585], [5.935, 4.206, 12.611], [3.986, 5.567, 8.772], [3.957, 6.952, 10.689], [5.932, 8.351, 10.726], [5.935, 9.797, 8.757], [3.929, 5.568, 12.597], [3.957, 6.953, 14.565], [5.931, 8.411, 14.525], [5.932, 9.847, 12.607], [0.0, 0.005, 16.543], [0.0, 1.394, 18.549], [1.978, 2.803, 18.549], [1.978, 4.192, 16.543], [0.0, 0.005, 20.556], [0.0, 1.394, 22.562], [1.978, 2.803, 22.562], [1.978, 4.192, 20.556], [0.0, 0.005, 24.568], [0.0, 1.394, 26.575], [1.978, 2.803, 26.575], [1.978, 4.192, 24.568], [0.0, 0.005, 28.581], [0.0, 1.394, 30.588], [1.978, 2.803, 30.588], [1.978, 4.192, 28.581], [0.0, 5.601, 16.543], [0.0, 6.99, 18.549], [1.978, 8.399, 18.549], [1.978, 9.788, 16.543], [0.0, 5.601, 20.556], [0.0, 6.99, 22.562], [1.978, 8.399, 22.562], [1.978, 9.788, 20.556], [0.0, 5.601, 24.568], [0.0, 6.99, 26.575], [1.978, 8.399, 26.575], [1.978, 9.788, 24.568], [0.0, 5.601, 28.581], [0.0, 6.99, 30.588], [1.978, 8.399, 30.588], [1.978, 9.788, 28.581], [3.957, 0.005, 16.543], [3.957, 1.394, 18.549], [5.935, 2.803, 18.549], [5.935, 4.192, 16.543], [3.957, 0.005, 20.556], [3.957, 1.394, 22.562], [5.935, 2.803, 22.562], [5.935, 4.192, 20.556], [3.957, 0.005, 24.568], [3.957, 1.394, 26.575], [5.935, 2.803, 26.575], [5.935, 4.192, 24.568], [3.957, 0.005, 28.581], [3.957, 1.394, 30.588], [5.935, 2.803, 30.588], [5.935, 4.192, 28.581], [3.957, 5.601, 16.543], [3.957, 6.99, 18.549], [5.935, 8.399, 18.549], [5.935, 9.788, 16.543], [3.957, 5.601, 20.556], [3.957, 6.99, 22.562], [5.935, 8.399, 22.562], [5.935, 9.788, 20.556], [3.957, 5.601, 24.568], [3.957, 6.99, 26.575], [5.935, 8.399, 26.575], [5.935, 9.788, 24.568], [3.957, 5.601, 28.581], [3.957, 6.99, 30.588], [5.935, 8.399, 30.588], [5.935, 9.788, 28.581]]}, "superlattice_after_relaxing": {"cell_A": [[7.914, 0.0, 0.0], [0.0, 11.192, 0.0], [0.0, 0.0, 31.591]], "symbols": ["Ge", "Si", "Si", "Ge", "Si", "Ge", "Si", "Si", "Ge", "Si", "Ge", "Si", "Si", "Ge", "Ge", "Ge", "Ge", "Si", "Si", "Si", "Si", "Ge", "Si", "Ge", "Si", "Si", "Ge", "Ge", "Si", "Ge", "Ge", "Si", "Ge", "Si", "Si", "Ge", "Si", "Ge", "Si", "Si", "Ge", "Si", "Ge", "Si", "Si", "Ge", "Ge", "Ge", "Ge", "Si", "Si", "Si", "Si", "Ge", "Si", "Ge", "Si", "Si", "Ge", "Ge", "Si", "Ge", "Ge", "Si", "Ge", "Ge", "Ge", "Ge", "Ge", "Ge", "Ge", "Ge", "Ge", "Ge", "Ge", "Ge", "Ge", "Ge", "Ge", "Ge", "Ge", "Ge", "Ge", "Ge", "Ge", "Ge", "Ge", "Ge", "Ge", "Ge", "Ge", "Ge", "Ge", "Ge", "Ge", "Ge", "Ge", "Ge", "Ge", "Ge", "Ge", "Ge", "Ge", "Ge", "Ge", "Ge", "Ge", "Ge", "Ge", "Ge", "Ge", "Ge", "Ge", "Ge", "Ge", "Ge", "Ge", "Ge", "Ge", "Ge", "Ge", "Ge", "Ge", "Ge", "Ge", "Ge", "Ge", "Ge"], "positions_A": [[0.031, -0.002, 1.01], [7.913, 1.436, 2.937], [1.982, 2.767, 2.966], [2.006, 4.191, 1.024], [7.884, 0.022, 4.824], [7.913, 1.441, 6.771], [1.982, 2.824, 6.764], [1.98, 4.199, 4.848], [7.884, 5.571, 1.013], [0.001, 6.977, 2.95], [1.983, 8.35, 2.892], [1.979, 9.788, 0.977], [0.03, 5.565, 4.827], [0.001, 6.976, 6.765], [1.984, 8.412, 6.807], [1.983, 9.854, 4.83], [3.926, -0.002, 1.008], [3.957, 1.43, 2.94], [5.931, 2.769, 2.9], [5.909, 4.188, 1.01], [3.987, 0.021, 4.824], [3.957, 1.434, 6.767], [5.931, 2.824, 6.813], [5.935, 4.202, 4.841], [3.986, 5.571, 1.019], [3.958, 6.955, 2.929], [5.932, 8.35, 2.962], [5.936, 9.79, 0.988], [3.928, 5.563, 4.828], [3.958, 6.953, 6.79], [5.931, 8.412, 6.753], [5.932, 9.852, 4.837], [0.032, 0.015, 8.769], [7.913, 1.441, 10.702], [1.982, 2.772, 10.721], [2.006, 4.171, 8.757], [7.886, 0.021, 12.582], [7.913, 1.435, 14.529], [1.978, 2.818, 14.522], [1.979, 4.201, 12.607], [7.883, 5.566, 8.769], [0.001, 6.972, 10.71], [1.983, 8.35, 10.66], [1.979, 9.796, 8.752], [0.028, 5.564, 12.59], [0.0, 6.984, 14.522], [1.979, 8.407, 14.556], [1.981, 9.859, 12.595], [3.926, 0.014, 8.771], [3.957, 1.433, 10.71], [5.931, 2.771, 10.656], [5.909, 4.17, 8.75], [3.986, 0.02, 12.591], [3.958, 1.437, 14.532], [5.936, 2.807, 14.55], [5.936, 4.204, 12.595], [3.987, 5.566, 8.763], [3.958, 6.949, 10.678], [5.932, 8.35, 10.731], [5.936, 9.796, 8.759], [3.93, 5.563, 12.58], [3.957, 6.984, 14.514], [5.936, 8.421, 14.527], [5.934, 9.855, 12.607], [0.001, 0.024, 16.535], [0.0, 1.396, 18.551], [1.978, 2.808, 18.536], [1.978, 4.171, 16.504], [0.0, 0.004, 20.556], [-0.0, 1.394, 22.563], [1.978, 2.805, 22.556], [1.978, 4.194, 20.547], [-0.0, 0.007, 24.572], [-0.0, 1.39, 26.583], [1.978, 2.803, 26.579], [1.978, 4.189, 24.568], [-0.001, 0.005, 28.594], [-0.001, 1.401, 30.6], [1.983, 2.811, 30.594], [1.979, 4.193, 28.584], [-0.001, 5.595, 16.531], [-0.0, 6.985, 18.54], [1.978, 8.4, 18.553], [1.979, 9.798, 16.555], [-0.001, 5.605, 20.554], [-0.0, 6.989, 22.564], [1.978, 8.399, 22.57], [1.978, 9.783, 20.562], [-0.0, 5.6, 24.571], [-0.0, 6.989, 26.578], [1.978, 8.401, 26.583], [1.978, 9.788, 24.575], [0.001, 5.605, 28.587], [0.001, 6.982, 30.603], [1.984, 8.404, 30.618], [1.98, 9.78, 28.596], [3.956, 0.024, 16.537], [3.957, 1.396, 18.551], [5.935, 2.807, 18.545], [5.936, 4.171, 16.518], [3.956, 0.004, 20.556], [3.957, 1.394, 22.562], [5.935, 2.805, 22.563], [5.935, 4.194, 20.554], [3.957, 0.007, 24.57], [3.957, 1.392, 26.579], [5.936, 2.803, 26.588], [5.935, 4.189, 24.576], [3.958, 0.004, 28.585], [3.956, 1.391, 30.591], [5.929, 2.822, 30.625], [5.935, 4.192, 28.599], [3.958, 5.594, 16.526], [3.957, 6.984, 18.538], [5.935, 8.401, 18.544], [5.935, 9.796, 16.542], [3.957, 5.605, 20.554], [3.957, 6.988, 22.566], [5.935, 8.399, 22.563], [5.935, 9.784, 20.555], [3.957, 5.601, 24.577], [3.957, 6.99, 26.588], [5.936, 8.4, 26.573], [5.935, 9.788, 24.568], [3.956, 5.605, 28.6], [3.957, 6.958, 30.639], [5.93, 8.39, 30.586], [5.933, 9.781, 28.582]]}, "run_times": ["r²SCAN+rVV10 relaxation of a strained layer in VASP, 2 runs (4 to 32 atoms): 127 to 898 s each on 16 vCPUs (Intel Xeon).", "r²SCAN and HSE06 levels of a strained layer in VASP, 2 runs (4 to 32 atoms): 254 to 1,793 s each on 16 vCPUs (AMD EPYC).", "r²SCAN levels of a strained layer, without and with spin–orbit coupling, in VASP, 2 runs (4 to 32 atoms): 65 to 751 s each on 16 vCPUs (AMD EPYC).", "r²SCAN relaxation of the superlattice in VASP (128 atoms): 2,329 s on 60 vCPUs (AMD EPYC)."]}